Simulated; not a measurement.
{"formula": "LaCo5Ga7", "space_group": "Imm2", "property": "Bader charges", "method": {"name": "r²SCAN, with Bader's analysis of the density", "program": "our DFT code", "known_error": "In our tests on over 100 crystals, our DFT code's and VASP's mean charges of an element differed by 0.01 e in the median, and by about 0.3 e at most, in perchlorates, where our DFT code's match a calculation with all the electrons."}, "notes": ["Sites are numbered by element in the order of the structure's list, and are given only where an element's atoms differ by 0.05 e or more.", "A Bader charge is not an oxidation state: in a salt it's usually smaller, and in an alloy it also counts how the atoms share the space.", "Our own script averages the atoms' charges, and gives any maximum of the density on a bond between two like atoms of a non-metal or metalloid to those atoms.", "Electrons between the atoms, as in an electride, count as an atom's unless the density has a maximum there.", "The remaining notes are on the crystal's structure and ground state.", "r²SCAN puts the magnetic metals Cr, Fe and Co too low in energy beside many of their compounds, so one that has been made can seem unstable, most of all where that element is among its competing phases.", "r²SCAN can give a metal moments that are too large, or that the real one lacks, and can choose the wrong order."], "values": {"mean_charges_e": {"La": 1.39, "Co": -0.19, "Ga": -0.06}, "charges_of_unlike_sites_e": {"Co1": -0.11, "Co2": -0.21, "Ga1": -0.1, "Ga2": -0.03, "Ga3": -0.06, "Ga4": -0.08, "Ga5": -0.04}, "mean_basin_volumes_Å3": {"La": 19.8, "Co": 13.1, "Ga": 15.0}}, "structure": {"cell": {"a": 4.998, "b": 8.73, "c": 8.719}, "sites": [["La", "2a", 0, 0, 0], ["Co", "2b", 0, 0.5, 0.2695], ["Co", "8e", 0.2454, 0.2488, 0.7534], ["Ga", "2a", 0, 0, 0.3517], ["Ga", "2a", 0, 0, 0.6581], ["Ga", "2b", 0, 0.5, 0.7403], ["Ga", "4d", 0, 0.2801, 0.4966], ["Ga", "4d", 0, 0.3498, 0.0125]], "relaxed_in": "r²SCAN", "starting_structure": "a calculated one from the Alexandria database"}, "ground_state": {"method": "r²SCAN", "program": "our DFT code", "energy_above_hull_meV_per_atom": 63, "magnetic_order": "ferromagnetic"}, "run_times": {"this_property": ["Our DFT code, r²SCAN single point with Bader charges (13 atoms, 576 k-points, spin-polarised): 4.1 min on 16 vCPUs (Intel Xeon)."]}}